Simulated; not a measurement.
{"formula": "ZnSe", "crystal": "ZnSe", "space_group": "F-43m", "property": "how much a point defect lowers the lattice thermal conductivity", "of": {"defect": "As on Se's site", "site": "4c (0.25, 0.25, 0.25)", "charge": -1, "unpaired_electrons": 0, "guest's_distance_from_that_site_in_r²SCAN_Å": 0.01, "masses_amu": {"As": 74.9, "Se": 79.0}, "1e20_per_cm3_as_percent_of_the_atoms": 0.23}, "series": ["Defects on Se's site in ZnSe, at a charge of −1, as scatterers of heat", "As on Se's site in ZnSe, at each charge, as a scatterer of heat", "As on Se's site in different crystals, at a charge of −1, as a scatterer of heat"], "method": {"programs": "VASP 6.6.1 for the forces, phono3py 4.13 for three-phonon scattering and the Boltzmann equation, FourPhonon 1.3 for four-phonon scattering, and our own scripts for the sum over the three lowest branches, isotope scattering (by Tamura's formula), relaxations, force constants and T-matrix", "steps": ["The defect's spin and starting structure were taken from a separate search of ours in VASP, among several structures. By that search's energies in r²SCAN, set against HSE06's band edges, this is its stable charge for Fermi levels from 0.75 to 2.42 eV above the valence-band top, in a gap of 2.42 eV.", "It was relaxed in r²SCAN in supercells of 64 and 216 sites, and from r²SCAN's structure in HSE06 and in PBEsol in 64, each at that method's own lattice constants, in a uniform background charge. Since one k-point can distort a defect in the small supercell, r²SCAN relaxed it there with 4 symmetric ones, and the force that one alone then leaves was taken out of the other two methods' relaxations. Its distances and stretching constants are given for the large supercell in r²SCAN, and for the small one in the other two.", "In each of those, force constants were calculated for the guest and its first neighbours, and for any far-moved or spin-bearing atoms and their neighbours, by moves of ±0.02 Å, with symmetry used for equivalent atoms. In r²SCAN's small supercell that was done for the nearest 17 atoms, out to about the second neighbours, and every method takes the outer ones' part from there. HSE06 and PBEsol take the change from the small supercell to the large one from r²SCAN. Further out, to about 11 Å, the change in the force constants comes from the defect's strain and the pure crystal's third-order constants.", "Each phonon's rate of scattering is the T-matrix's, which holds to all orders for one defect in an endless crystal (after Mingo and others, 2010). It's averaged over the defect's orientations, multiplied by the concentration, and added to the phonon's other rates. A rate that is given for a frequency is a weighted mean over the phonons within about 12% of it, each scaled to it as the fourth power (or within about 20% and as the square, for the pure crystal's). So near a sharp resonance it can be far from the rate at that very frequency. Mass and bonds interfere, so their separate parts don't add up to the whole. A resonance here is a frequency at which one scattering channel's phase shift rises through an odd multiple of π/2, where that channel scatters as strongly as it can. It may be sharp or very broad, and is counted only if the shift goes on by at least 0.1π before it falls back. The shifts are found with the crystal's spectrum smoothed over about 0.2% of its highest frequency, so a resonance that needs a sharper feature of that spectrum, such as a flat band's edge, isn't counted. In 200 tests on coarser grids of frequencies and wavevectors, 96% gave the same result within 3%. In the others the lowest resonance moved by up to 60%, or was found on only one grid.", "The pure crystal was relaxed in each method, at 0 K and with no thermal expansion. HSE06's was relaxed in r²SCAN with the hybrid's change in the forces and stress added, as found in a supercell of 64 atoms.", "Its harmonic force constants come from moving each atom by ±0.02 Å, in r²SCAN in a supercell of 216 atoms. HSE06's and PBEsol's are those, plus the method's own difference from r²SCAN in 64 atoms. Each supercell has one k-point, away from Γ, and a cutoff of 420 eV. The dipoles' long-range part has VASP's Born charges in PBEsol, and the electronic permittivity in r²SCAN from our DFT code. It's multiplied by 1.04 in HSE06 and 0.86 in PBEsol, as fitted to their distant force constants.", "Its third- and fourth-order constants were fitted to the forces in small, randomly shaken supercells, in r²SCAN and in PBEsol. HSE06 has no fit of its own. It takes r²SCAN's, with the third order multiplied by 0.97, the ratio of the two methods' cubic forces in one shaken supercell.", "The conductivity is the lattice's alone, with three-phonon, four-phonon and natural isotope scattering, and is a mean over directions unless one is named. Relaxation times were summed over a mesh of 29,791 wavevectors, except in the three lowest branches, which our own script summed over 6,000 distinct ones that crowd towards Γ. There the three- and four-phonon rates are interpolated, with the three-phonon ones near Γ calculated on meshes two and four times as fine. For longer waves than were calculated, both are taken to fall as the square of the frequency. What the full solution of the Boltzmann equation adds to the relaxation times' result was taken from a mesh of 9,261 wavevectors, and the tunnelling between branches was added."], "known_error": "This method missed our pass mark against measurements at 300 K. For 11 impurities that give few free carriers, r²SCAN's added thermal resistivity is typically off by a factor of 1.6, either way, where the mark was 1.5. The worst three are off by 2.5 to 3, and the conductivity itself typically by 22%. Of 21 pairs of their samples that differ clearly, 15 are in the right order. A twelfth impurity gave no result. It's much worse for dopants that give free carriers. For five in Si, 3C-SiC and GaN, the measured added resistivity is typically four times r²SCAN's, and can be far more, probably because the carriers' own scattering is left out. So these values aren't those of a crystal with that many free carriers. The change in the force constants is cut off beyond the nearest atoms, in every method alike. Against r²SCAN's own forces for a frozen sound wave, on ten dopants, that put the bonds' part of the scattering off by about 10% in the middle of the acoustic band, and by a typical factor of 1.5 (2.7 at worst) at the lowest frequencies tested, either way. Against published calculations of 12 defects, r²SCAN's added resistivity is within 40% for nine. For three shallow dopants it's about two to four times smaller than theirs, which we haven't explained."}, "results": {"r²SCAN": {"mean_conductivity_at_300_K_without_free_carriers_W_per_m_K": {"pure": 18.6, "1e17 per cm³": 18.6, "1e18 per cm³": 18.6, "1e19 per cm³": 18.5, "1e20 per cm³": 17.6, "1e21 per cm³": 13.7}, "defects_per_cm3_that_lower_it_by": {"a tenth": 2.2e+20, "half": "over 1e21"}, "with_1e20_defects_per_cm3": {"fall_at_300_K_percent": 5.4, "added_thermal_resistivity_at_300_K_m_K_per_kW": 3.0, "conductivity_at_300_K_with_part_of_the_scattering_W_per_m_K": {"the change of mass alone": 18.6, "the change of the bonds alone": 17.6}, "other_conductivities_W_per_m_K": {"at 200 K": {"pure": 30.1, "with_defects": 27.7}, "at 400 K": {"pure": 13.2, "with_defects": 12.7}, "at 600 K": {"pure": 8.05, "with_defects": 7.87}, "with boundaries that limit free paths to 20 nm, at 300 K": {"pure": 4.23, "with_defects": 4.0}, "with boundaries that limit free paths to 100 nm, at 300 K": {"pure": 8.59, "with_defects": 8.03}, "with boundaries that limit free paths to 1000 nm, at 300 K": {"pure": 14.4, "with_defects": 13.5}}, "below_which_half_of_the_heat_is_carried_by_relaxation_times_at_300_K": {"frequency_THz": {"pure": 1.4}, "free_path_nm": {"pure": 110}}, "mean_scattering_rates_of_phonons_at_300_K_per_ns": {"0.5 THz": {"by_the_defects": 0.0013, "by_their_mass_alone": 6.7e-05, "by_their_bonds_alone": 0.0013, "in_the_pure_crystal": 4.4}, "1 THz": {"by_the_defects": 0.057, "by_their_mass_alone": 0.0014, "by_their_bonds_alone": 0.057, "in_the_pure_crystal": 9.2}, "1.5 THz": {"by_the_defects": 1.4, "by_their_mass_alone": 0.011, "by_their_bonds_alone": 1.5, "in_the_pure_crystal": 32}, "2 THz": {"by_the_defects": 14, "by_their_mass_alone": 0.054, "by_their_bonds_alone": 15, "in_the_pure_crystal": 72}}}, "lowest_resonance": "none up to 3.7 THz, below which over 90% of the pure crystal's heat is carried", "the_guest's_neighbours": [{"to": "4 Zn", "distance_Å": 2.36, "stretching_constant_eV_per_Å2": 7.1}], "Se's_neighbours_in_the_pure_crystal": [{"to": "4 Zn", "distance_Å": 2.45, "stretching_constant_eV_per_Å2": 3.9}], "principal_stiffnesses_against_moving_that_atom_alone_eV_per_Å2": {"As": [12.5, 12.5, 12.5], "Se in the pure crystal": [8.8, 8.8, 8.8]}}, "HSE06": {"mean_conductivity_at_300_K_without_free_carriers_W_per_m_K": {"pure": 17.9, "1e17 per cm³": 17.9, "1e18 per cm³": 17.9, "1e19 per cm³": 17.7, "1e20 per cm³": 16.8, "1e21 per cm³": 12.9}, "defects_per_cm3_that_lower_it_by": {"a tenth": 1.9e+20, "half": "over 1e21"}, "with_1e20_defects_per_cm3": {"fall_at_300_K_percent": 5.8, "added_thermal_resistivity_at_300_K_m_K_per_kW": 3.5, "conductivity_at_300_K_with_part_of_the_scattering_W_per_m_K": {"the change of mass alone": 17.9, "the change of the bonds alone": 16.8}, "other_conductivities_W_per_m_K": {"at 200 K": {"pure": 29.0, "with_defects": 26.5}, "at 400 K": {"pure": 12.7, "with_defects": 12.2}, "at 600 K": {"pure": 7.69, "with_defects": 7.51}, "with boundaries that limit free paths to 20 nm, at 300 K": {"pure": 4.2, "with_defects": 3.96}, "with boundaries that limit free paths to 100 nm, at 300 K": {"pure": 8.48, "with_defects": 7.89}, "with boundaries that limit free paths to 1000 nm, at 300 K": {"pure": 14.0, "with_defects": 13.0}}, "below_which_half_of_the_heat_is_carried_by_relaxation_times_at_300_K": {"frequency_THz": {"pure": 1.5}, "free_path_nm": {"pure": 100}}, "mean_scattering_rates_of_phonons_at_300_K_per_ns": {"0.5 THz": {"by_the_defects": 0.0016, "by_their_mass_alone": 7e-05, "by_their_bonds_alone": 0.0015, "in_the_pure_crystal": 4.5}, "1 THz": {"by_the_defects": 0.063, "by_their_mass_alone": 0.0014, "by_their_bonds_alone": 0.063, "in_the_pure_crystal": 9.8}, "1.5 THz": {"by_the_defects": 1.4, "by_their_mass_alone": 0.011, "by_their_bonds_alone": 1.5, "in_the_pure_crystal": 32}, "2 THz": {"by_the_defects": 16, "by_their_mass_alone": 0.055, "by_their_bonds_alone": 16, "in_the_pure_crystal": 69}}}, "lowest_resonance": "none up to 3.7 THz, below which over 90% of the pure crystal's heat is carried", "the_guest's_neighbours": [{"to": "4 Zn", "distance_Å": 2.37, "stretching_constant_eV_per_Å2": 6.9}], "Se's_neighbours_in_the_pure_crystal": [{"to": "4 Zn", "distance_Å": 2.47, "stretching_constant_eV_per_Å2": 3.8}], "principal_stiffnesses_against_moving_that_atom_alone_eV_per_Å2": {"As": [12.2, 12.2, 12.2], "Se in the pure crystal": [8.6, 8.6, 8.6]}}, "PBEsol": {"mean_conductivity_at_300_K_without_free_carriers_W_per_m_K": {"pure": 18.7, "1e17 per cm³": 18.7, "1e18 per cm³": 18.7, "1e19 per cm³": 18.6, "1e20 per cm³": 17.9, "1e21 per cm³": 14.4}, "defects_per_cm3_that_lower_it_by": {"a tenth": 2.8e+20, "half": "over 1e21"}, "with_1e20_defects_per_cm3": {"fall_at_300_K_percent": 4.4, "added_thermal_resistivity_at_300_K_m_K_per_kW": 2.4, "conductivity_at_300_K_with_part_of_the_scattering_W_per_m_K": {"the change of mass alone": 18.7, "the change of the bonds alone": 17.9}, "other_conductivities_W_per_m_K": {"at 200 K": {"pure": 30.5, "with_defects": 28.5}, "at 400 K": {"pure": 13.2, "with_defects": 12.8}, "at 600 K": {"pure": 7.96, "with_defects": 7.82}, "with boundaries that limit free paths to 20 nm, at 300 K": {"pure": 3.87, "with_defects": 3.67}, "with boundaries that limit free paths to 100 nm, at 300 K": {"pure": 7.84, "with_defects": 7.4}, "with boundaries that limit free paths to 1000 nm, at 300 K": {"pure": 13.8, "with_defects": 13.0}}, "below_which_half_of_the_heat_is_carried_by_relaxation_times_at_300_K": {"frequency_THz": {"pure": 1.2}, "free_path_nm": {"pure": 190}}, "mean_scattering_rates_of_phonons_at_300_K_per_ns": {"0.5 THz": {"by_the_defects": 0.0019, "by_their_mass_alone": 7.5e-05, "by_their_bonds_alone": 0.0018, "in_the_pure_crystal": 3.9}, "1 THz": {"by_the_defects": 0.081, "by_their_mass_alone": 0.0016, "by_their_bonds_alone": 0.08, "in_the_pure_crystal": 8.0}, "1.5 THz": {"by_the_defects": 2.6, "by_their_mass_alone": 0.015, "by_their_bonds_alone": 2.8, "in_the_pure_crystal": 42}, "2 THz": {"by_the_defects": 20, "by_their_mass_alone": 0.068, "by_their_bonds_alone": 20, "in_the_pure_crystal": 100}}}, "lowest_resonance": "none up to 3.6 THz, below which over 90% of the pure crystal's heat is carried", "the_guest's_neighbours": [{"to": "4 Zn", "distance_Å": 2.35, "stretching_constant_eV_per_Å2": 7.1}], "Se's_neighbours_in_the_pure_crystal": [{"to": "4 Zn", "distance_Å": 2.44, "stretching_constant_eV_per_Å2": 4.1}], "principal_stiffnesses_against_moving_that_atom_alone_eV_per_Å2": {"As": [12.1, 12.1, 12.1], "Se in the pure crystal": [8.8, 8.8, 8.8]}}}, "agreement": "At 300 K, 1e20 of these defects per cm³ lower the mean conductivity by 5.4% in r²SCAN, 5.8% in HSE06 and 4.4% in PBEsol. So the methods roughly agree on the added resistivity, whose largest value is 1.42 times the smallest. Beside that of the Se that it replaces, the guest's mean stiffness is 42% higher in r²SCAN, 41% higher in HSE06 and 38% higher in PBEsol. In every method the change of the bonds alone scatters more than that of mass. None of them has a resonance in the range that was searched.", "structure": {"host": {"cell_in_Å": {"r²SCAN": {"a": 5.667}, "HSE06": {"a": 5.701}, "PBEsol": {"a": 5.64}}, "sites_in_r²SCAN": [["Zn", "4a", 0.0, 0.0, 0.0], ["Se", "4c", 0.25, 0.25, 0.25]], "starting_structure": "a measured one from the Crystallography Open Database"}, "the_guest's_place_in_r²SCAN_as_fractions_of_the_cell": [0.251, 0.251, 0.251], "nearby_atoms_in_r²SCAN_in_Å_from_the_guest_with_x_along_a_and_y_in_the_plane_of_a_and_b": [["As", 0.0, 0.0, 0.0], ["Zn", -1.36, -1.36, -1.36], ["Zn", 1.36, 1.36, -1.36], ["Zn", 1.36, -1.36, 1.36], ["Zn", -1.36, 1.36, 1.36], ["Se", 2.84, 2.84, -0.01], ["Se", -2.84, -2.84, -0.02], ["Se", -2.85, -0.01, -2.85], ["Se", 0.01, 2.84, -2.85], ["Se", 2.84, -0.01, 2.84], ["Se", 0.01, -2.85, 2.84], ["Se", 2.84, -2.85, 0.01], ["Se", -0.01, -2.85, -2.85], ["Se", 2.84, 0.01, -2.85], ["Se", -2.85, 2.84, 0.01], ["Se", -2.85, 0.01, 2.84], ["Se", -0.01, 2.84, 2.84]]}, "notes": {"on all the methods": ["These values are for this defect alone, spread at random, with no clusters or precipitates. The higher concentrations may be far more than the crystal can dissolve.", "A charged defect comes with free carriers or with other defects that balance its charge, and their own scattering is left out, as is any heat that carriers conduct. For a shallow dopant, the free carriers can scatter more than the dopant does.", "The charge's pull on the ions is included only within the supercell. In 16 tests in r²SCAN, carrying it on to 11 Å by Coulomb's law typically raised the added resistivity by about 10% (from −4 to +21%), so it's probably a little low here, unless other charges screen that pull. The rates at the lowest frequencies typically rose by half, and at most nearly threefold, while some others fell. In 56 more tests it moved the lowest resonance by over 10% in about a tenth, and at most by a factor of two.", "Spin–orbit coupling is left out.", "In r²SCAN, the added resistivity at 1e20 per cm³ changes by 1.6% without the finest mesh of wavevectors, by relaxation times, and by 19% if the second neighbours' own force constants come from the strain alone. So the change in the bonds reaches far, and some of it probably lies beyond the atoms that were moved.", "The pure crystal's own force constants and scattering rates were calculated once beforehand, in 722 core-hours, which the runs below leave out.", "VASP prints its BRMIX warning once in a charged cell's first, rough run, since that starts from neutral atoms' density. That one is harmless."]}, "run_times": ["r²SCAN relaxation in VASP, 4 runs (64 to 216 atoms): 706 to 4,150 s each on 32 vCPUs (AMD EPYC).", "r²SCAN relaxation in VASP (64 atoms): 123 s on 16 vCPUs (AMD EPYC).", "r²SCAN force constants in VASP, 2 runs (64 atoms): 663 to 1,555 s each on 16 vCPUs (AMD EPYC, Intel Xeon).", "the change in the force constants, and the supercell's stability, 8 runs: 1 to 3 s each on 4 vCPUs (AMD EPYC, Intel Xeon).", "r²SCAN force constants in VASP, 2 runs (216 atoms): 5,783 to 7,576 s each on 32 vCPUs (AMD EPYC).", "the T-matrix, and the Boltzmann equation in phono3py, 3 runs: 302 to 350 s each on 16 vCPUs (Intel Xeon).", "the scattering's phase shifts, for any resonances, 3 runs: 80 to 132 s each on 16 vCPUs (AMD EPYC, Intel Xeon).", "HSE06 relaxation in VASP (64 atoms): 601 s on 32 vCPUs (AMD EPYC).", "HSE06 force constants in VASP, 2 runs (64 atoms): 1,425 to 1,486 s each on 32 vCPUs (Intel Xeon).", "PBEsol relaxation in VASP (64 atoms): 112 s on 16 vCPUs (AMD EPYC).", "PBEsol force constants in VASP (64 atoms): 446 s on 16 vCPUs (AMD EPYC)."]}